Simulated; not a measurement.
{"formula": "C34H30N4O12", "space_group": "P-1", "property": "band gap", "method": {"name": "HSE06, without phonons or spin–orbit coupling, but for the values that name the coupling", "program": "dft", "known_error": ""}, "notes": ["Coordinates of k are in the reciprocal axes of the conventional cell."], "values": {"band_gap_eV": 2.45, "gap_type": "indirect", "valence_top_at": "zone-boundary point k = (0.5, 0, 0.5)", "conduction_bottom_at": "Γ", "least_direct_gap_eV": 2.53, "least_direct_gap_at": "zone-boundary point k = (0, 0.5, 0.5)", "band_gap_with_spin_orbit_eV": 2.45}, "structure": {"cell": {"a": 6.824, "b": 10.149, "c": 11.477, "alpha": 86.27, "beta": 76.83, "gamma": 73.76}, "sites": [["C", "2i", 0.0327, 0.0606, 0.387], ["C", "2i", 0.0602, 0.1213, 0.2644], ["C", "2i", 0.0868, 0.0328, 0.5881], ["C", "2i", 0.121, 0.0937, 0.4762], ["C", "2i", 0.1118, 0.6773, 0.1928], ["C", "2i", 0.1299, 0.5411, 0.1806], ["C", "2i", 0.1667, 0.7592, 0.0923], ["C", "2i", 0.2073, 0.4798, 0.0657], ["C", "2i", 0.2435, 0.7031, 0.9805], ["C", "2i", 0.2506, 0.1938, 0.4584], ["C", "2i", 0.2668, 0.562, 0.9637], ["C", "2i", 0.3032, 0.2905, 0.9433], ["C", "2i", 0.3283, 0.149, 0.9274], ["C", "2i", 0.363, 0.3732, 0.8418], ["C", "2i", 0.4105, 0.0924, 0.8159], ["C", "2i", 0.4464, 0.3109, 0.7276], ["C", "2i", 0.4696, 0.1739, 0.7157], ["H", "2i", 0.0538, 0.7235, 0.2808], ["H", "2i", 0.0999, 0.6133, 0.4882], ["H", "2i", 0.0868, 0.4785, 0.2571], ["H", "2i", 0.1555, 0.0551, 0.6583], ["H", "2i", 0.1449, 0.8676, 0.1057], ["H", "2i", 0.1681, 0.2644, 0.1694], ["H", "2i", 0.277, 0.0896, 0.0045], ["H", "2i", 0.283, 0.7648, 0.9026], ["H", "2i", 0.2551, 0.4695, 0.489], ["H", "2i", 0.3209, 0.6331, 0.5928], ["H", "2i", 0.3709, 0.6192, 0.723], ["H", "2i", 0.4296, 0.9844, 0.8023], ["H", "2i", 0.496, 0.373, 0.6523], ["H", "2i", 0.4783, 0.7758, 0.6168], ["H", "2i", 0.4661, 0.8745, 0.3713], ["O", "2i", 0.0111, 0.0768, 0.1824], ["O", "2i", 0.1441, 0.2244, 0.2556], ["O", "2i", 0.1745, 0.3098, 0.5015], ["O", "2i", 0.2461, 0.5671, 0.4882], ["O", "2i", 0.3589, 0.6811, 0.6534], ["O", "2i", 0.4439, 0.1455, 0.4034], ["N", "2i", 0.2253, 0.3465, 0.0522], ["N", "2i", 0.3426, 0.5069, 0.8541]], "relaxed_in": "r²SCAN+rVV10", "starting_structure": "a measured one from the Crystallography Open Database"}, "ground_state": {"method": "r²SCAN+rVV10", "program": "dft", "energy_above_hull_meV_per_atom": 186, "band_gap_eV": 1.84, "magnetic_order": "none"}, "notes_on_the_results": {"notes": ["Spin–orbit coupling doesn't change the gap in r²SCAN on this structure, and so is taken not to change HSE06's.", "The remaining notes are on the crystal's structure and ground state.", "Its volume ends 7% smaller than in the measured structure from which it began. The calculation leaves out thermal and zero-point expansion."]}, "run_times": {"this_property": ["HSE06 single point with band energies (80 atoms, 12 k-points, bands at 4 k-points): 43 s on 32 vCPUs (Intel Xeon).", "r²SCAN single point, 2 runs (80 atoms): 13 s (16 k-points) and 29 s (60 k-points) on 16 vCPUs (AMD EPYC).", "r²SCAN single point with band energies, 2 runs (80 atoms, 16 k-points): 51 s (bands at 51 k-points) and 89 s (bands at 80 k-points) on 16 vCPUs (Intel Xeon).", "r²SCAN+SOC single point with band energies (80 atoms, 16 k-points, with a search for the band edges over many further k-points): 71 s on 16 vCPUs (Intel Xeon).", "Together these used 90 vCPU-minutes.", "Of these, the runs added for a study of the band edges with spin–orbit coupling (methods run: r²SCAN, r²SCAN+SOC) used 67 vCPU-minutes.", "A calculation may also rest on runs that weren't added for it."]}}